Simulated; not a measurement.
{"conductor": "NiAl (CsCl type)", "boundary": "Σ5 (310)[001] symmetric tilt boundary", "disorientation_deg": 36.9, "guest": "Cu in place of Ni", "series": ["The resistance that guests add to the Σ5 (310)[001] symmetric tilt boundary of NiAl (CsCl type)", "The resistance that Cu adds to conductors' grain boundaries"], "method": "Landauer transmission at zero bias between two semi-infinite perfect crystals, from plane-wave PAW DFT in our DFT code, in r²SCAN, PBEsol and LAK (the meta-GGA of Lebeda, Aschebrock and Kümmel), all on one structure. The junction's potential comes from a slab of 110 atoms, with about 15 Å or more of each crystal, k-points that span 38 Å or more, a Gaussian smearing of 0.1 eV and no search for lower electronic states. Each crystal's potential comes from a bulk run of its own. The plane waves fade out smoothly around 480 eV in r²SCAN, 360 eV in PBEsol and 570 eV in LAK. The conductance per area, G, is averaged over the electrons' energies at 300 K, with the atoms at rest, and is summed over 1,009 inequivalent k-points in r²SCAN, which the program refined. With G₁ and G₂ the perfect crystals' ballistic conductances, the specific resistance is 1/G − (1/G₁ + 1/G₂)/2, a formula that takes the arriving electrons' directions to be randomised. 1 fΩ m² is 10⁻¹⁵ Ω m². Those sizes and methods are of the cell with 3.86 guests per nm². The clean boundary has the same cutoffs, in its own repeat.", "structure_found_by": "The clean boundary is flat, ordered and at 0 K. 664 trials on interatomic potentials, ranked by the learned potential PET-MAD, proposed its forms, at the crystal's own composition. r²SCAN relaxed the best in a periodic bicrystal, whose boundaries are about 13 Å apart, and this is the lowest that ended soundly, or the simplest that ties with it. It was then set between two perfect crystals at r²SCAN's lattice, which were held at the offset of that bicrystal's grains, and r²SCAN relaxed the 19 Å between them again, in a slab with about 7 Å or more of each. At 1.29 guests per nm², a learned potential proposed the guest's sites, r²SCAN relaxed 4 of them, and the lowest sound one was taken. Each denser cell starts from that site in a smaller repeat, with no new search, so it needn't be the lowest form at its coverage, and whether it would form wasn't calculated. Every cell was relaxed as a bicrystal with guests at one of its two boundaries, whose grains could part and slide, and then between perfect crystals as the clean one was. The guests are an ordered array, and not a random one. The dilute guest had no moment over 0.1 μB, so no cell has spin.", "tests": "On 15 ordered grain boundaries in 11 conductors, 25 Å of each crystal in the slab changed the resistance by at most 0.5%. Relaxing a region about 10 Å thicker around each of those boundaries changed its resistance by at most 2%. As a second code, SIESTA with TBtrans repeated 200 of our smaller ordered boundaries in PBEsol, on the same structures and by the same formula. Of those, 95 had a guest, and 183 were drawn at random. It gave no result on 2 more. Our DFT code's whole resistance differed from SIESTA's by a median 1.3%, and by at most 20%. In seven null tests, in which the guest was the host's own atom in a shaken supercell, the resistance came within 1.5% of the clean boundary's, and our margin for a real change is twice that. Without the refined run, what the guests add in the main method moved by a median 0.2% of the clean boundary's resistance, and by at most 3%, in 51 cells of 19 cases. A null test at copper's coherent twin was then 3.6% off, so without that run the margin is 7% at a boundary that reflects under a tenth.", "lab_check": "We found no usable measurement of what a known amount of an impurity adds to a boundary's resistance. On elemental metals' clean boundaries this method missed its lab check, as in earlier studies, since real polycrystals resisted up to several times as much.", "the_dilute_site": {"about": "In r²SCAN, PBEsol and RPBE, on r²SCAN's structures, scaled to each method's lattice, at a fixed length and at 0 K. A negative energy favours the boundary over the guest's lowest such site in the bulk. In 20 tests, twice the area moved such an energy by about 0.04 eV on average (3 to 6% of the mean size), and by 0.2 eV at most. The lab check above isn't of these energies.", "sort": "in place of Ni", "distance_from_the_boundary's_plane_A": 1.14, "segregation_energy_eV": {"r²SCAN": -0.26, "PBEsol": -0.26, "RPBE": -0.25}}, "by_coverage": [{"guests_per_nm2": 1.29, "guests'_spacing_along_their_rows_and_between_those_A": [8.6, 9.0], "doubts": ["Some of these results are doubtful; see the notes after them."], "results": {"r²SCAN": {"specific_resistance_fOhm_m2": 0.575, "conductance_per_fOhm_m2": 0.6352, "perfect_crystal's_ballistic_conductance_per_fOhm_m2": 1.0, "percent_of_channels_reflected": 36.5, "program's_estimate_of_the_k_sum's_error_in_the_conductance_percent": 0.8}, "PBEsol": {"specific_resistance_fOhm_m2": 0.556, "conductance_per_fOhm_m2": 0.6453, "perfect_crystal's_ballistic_conductance_per_fOhm_m2": 1.01, "percent_of_channels_reflected": 35.9, "program's_estimate_of_the_k_sum's_error_in_the_conductance_percent": 0.9}, "LAK": {"specific_resistance_fOhm_m2": 0.595, "conductance_per_fOhm_m2": 0.6262, "perfect_crystal's_ballistic_conductance_per_fOhm_m2": 0.999, "percent_of_channels_reflected": 37.3, "program's_estimate_of_the_k_sum's_error_in_the_conductance_percent": 0.8}}, "clean_boundary's_specific_resistance_fOhm_m2": {"r²SCAN": 0.575, "PBEsol": 0.556, "LAK": 0.595}, "added_resistance_fOhm_m2": {"r²SCAN": 0.001, "PBEsol": 0.0, "LAK": 0.001}, "added_as_percent_of_the_clean": {"r²SCAN": 0, "PBEsol": 0, "LAK": 0}, "agreement": "The change is within our margin of 3% in every method.", "in_r²SCAN": {"guest's_neighbours_within_1.25_times_its_shortest_bonds_A": {"Ni": [2.35, 2.76, 2.78, 2.85, 2.85], "Al": [2.48, 2.48, 2.5, 2.5, 2.64, 2.64]}, "widening_over_the_clean_boundary_A": 0.01, "grains'_slide_from_the_start_A": 0.03, "largest_change_in_a_distance_under_3.5_A_from_the_start_A": 0.02, "guest's_Bader_charge_e": "left out, as the program doubted its basins"}, "notes_on_the_results": {"doubts": ["In r²SCAN and PBEsol and LAK this cell or the clean one lacks the second, refined self-consistent run, so their difference is less sure."]}}, {"guests_per_nm2": 3.86, "guests'_spacing_along_their_rows_and_between_those_A": [2.9, 9.0], "doubts": ["Some of these results are doubtful; see the notes after them."], "results": {"r²SCAN": {"specific_resistance_fOhm_m2": 0.599, "conductance_per_fOhm_m2": 0.6262, "perfect_crystal's_ballistic_conductance_per_fOhm_m2": 1.0, "percent_of_channels_reflected": 37.5, "program's_estimate_of_the_k_sum's_error_in_the_conductance_percent": 0.7}, "PBEsol": {"specific_resistance_fOhm_m2": 0.576, "conductance_per_fOhm_m2": 0.6374, "perfect_crystal's_ballistic_conductance_per_fOhm_m2": 1.01, "percent_of_channels_reflected": 36.7, "program's_estimate_of_the_k_sum's_error_in_the_conductance_percent": 0.7}, "LAK": {"specific_resistance_fOhm_m2": 0.624, "conductance_per_fOhm_m2": 0.6151, "perfect_crystal's_ballistic_conductance_per_fOhm_m2": 0.998, "percent_of_channels_reflected": 38.4, "program's_estimate_of_the_k_sum's_error_in_the_conductance_percent": 0.7}}, "clean_boundary's_specific_resistance_fOhm_m2": {"r²SCAN": 0.575, "PBEsol": 0.556, "LAK": 0.595}, "added_resistance_fOhm_m2": {"r²SCAN": 0.024, "PBEsol": 0.02, "LAK": 0.029}, "added_as_percent_of_the_clean": {"r²SCAN": 4, "PBEsol": 4, "LAK": 5}, "agreement": "All 3 methods with a value have it raise the resistance, by 4% to 5%.", "in_r²SCAN": {"guest's_neighbours_within_1.25_times_its_shortest_bonds_A": {"Ni": [2.37, 2.77, 2.78, 2.97], "Al": [2.51, 2.51, 2.53, 2.53, 2.7, 2.7], "Cu": [2.86, 2.86]}, "widening_over_the_clean_boundary_A": 0.04, "grains'_slide_from_the_start_A": 0.15, "largest_change_in_a_distance_under_3.5_A_from_the_start_A": 0.09, "guest's_Bader_charge_e": "left out, as the program doubted its basins"}, "notes_on_the_results": {"doubts": ["In r²SCAN and PBEsol and LAK this cell or the clean one lacks the second, refined self-consistent run, so their difference is less sure."]}}], "the_boundary": {"about": "In r²SCAN, for the clean boundary in the periodic bicrystal. A bond joins unlike atoms within 3.1 Å. An atom is disturbed if its neighbours lie, as a root mean square, over a tenth of the shortest bond from their places in either grain.", "lattice_constants_A": [2.864, 2.864, 2.864], "energy_J_m2": 1.22, "excess_volume_A3_per_A2": 0.39, "repeat's_area_A2": 25.9, "the_boundary's_plane_is": "a mirror", "disturbed_atoms_per_nm2": 38.6, "net_bonds_missing_per_nm2": 15.4, "shortest_distances_A": {"bicrystal": {"Al–Al": 2.55, "Al–Ni": 2.41, "Ni–Ni": 2.36}, "bulk": {"Al–Al": 2.86, "Al–Ni": 2.48, "Ni–Ni": 2.86}}}, "structure_at_3.86_guests_per_nm2": {"guest's_place_among_the_atoms_between_counted_from_0": 19, "repeat_in_the_plane_A": [[2.8638, 0.0, 0.0], [0.0, 9.056, 0.0]], "lower_crystal": {"fills_the_heights_below_A": 3.356, "vectors_A": [[2.8638, 0.0, 0.0], [0.0, 9.056, 0.0], [0.0, -2.7168, 0.9056]], "atoms_A": [["Ni", 0.001, 5.408, 4.714], ["Al", 1.433, 4.503, 6.526]]}, "atoms_between_A": [["Al", 1.433, 3.592, 3.817], ["Ni", 0.001, 8.125, 3.793], ["Al", 1.433, 0.883, 4.713], ["Ni", 0.001, 5.409, 4.713], ["Al", 1.433, 7.223, 5.609], ["Ni", 0.001, 2.679, 5.641], ["Ni", 0.001, 9.031, 6.51], ["Al", 1.433, 4.501, 6.519], ["Ni", 0.001, 6.325, 7.412], ["Al", 1.433, 1.766, 7.461], ["Al", 1.433, 8.151, 8.324], ["Ni", 0.001, 3.601, 8.329], ["Al", 1.433, 5.396, 9.227], ["Ni", 0.001, 0.873, 9.354], ["Ni", 0.001, 7.225, 10.077], ["Al", 1.433, 2.718, 10.113], ["Ni", 0.001, 4.444, 11.095], ["Al", 1.433, 8.963, 11.149], ["Al", 1.433, 6.33, 11.814], ["Cu", 0.001, 1.82, 11.97], ["Ni", 0.001, 8.116, 13.062], ["Al", 1.433, 3.774, 13.155], ["Ni", 0.001, 2.013, 14.331], ["Al", 1.433, 6.469, 14.368], ["Al", 1.433, 0.121, 14.929], ["Ni", 0.001, 4.619, 15.134], ["Ni", 0.001, 7.417, 16.057], ["Al", 1.433, 2.853, 16.053], ["Ni", 0.001, 1.004, 16.849], ["Al", 1.433, 5.569, 16.957], ["Al", 1.433, 8.292, 17.837], ["Ni", 0.001, 3.757, 17.847], ["Al", 1.433, 1.927, 18.71], ["Ni", 0.001, 6.484, 18.765], ["Ni", 0.001, 0.138, 19.633], ["Al", 1.433, 4.663, 19.657], ["Al", 1.433, 7.386, 20.563], ["Ni", 0.001, 2.837, 20.525], ["Al", 1.433, 1.035, 21.452], ["Ni", 0.001, 5.565, 21.468], ["Al", 1.433, 3.743, 22.354], ["Ni", 0.001, 8.279, 22.383]], "upper_crystal": {"fills_the_heights_above_A": 22.816, "vectors_A": [[-2.8638, 0.0, 0.0], [0.0, -9.056, 0.0], [0.0, 2.7168, 0.9056]], "atoms_A": [["Ni", 2.865, 3.75, 17.836], ["Al", 1.433, 4.655, 19.647]]}}, "run_times": ["r²SCAN relaxation between two leads, in our DFT code (74 atoms): 13 s on one H200.", "r²SCAN relaxation of a bicrystal and its third vector, in our DFT code (168 atoms): 225 s on 32 vCPUs (Intel Xeon).", "r²SCAN relaxation of a bicrystal and its third vector, in our DFT code (168 atoms): 9 s on one H200.", "r²SCAN relaxation between two leads, in our DFT code, 2 runs (74 to 222 atoms): 56 to 764 s each on 32 vCPUs (AMD EPYC, AMD EPYC 9755).", "r²SCAN transmission in our DFT code (330 atoms): 395 s on one H100.", "PBEsol transmission in our DFT code (330 atoms): 365 s on one H100.", "LAK transmission in our DFT code (330 atoms): 468 s on one H100.", "r²SCAN transmission in our DFT code, 2 runs (110 atoms): 701 to 1,903 s each on 32 vCPUs (AMD EPYC 9755, Intel Xeon).", "PBEsol transmission in our DFT code, 2 runs (110 atoms): 599 to 634 s each on 32 vCPUs (AMD EPYC, Intel Xeon).", "LAK transmission in our DFT code, 2 runs (110 atoms): 536 to 1,107 s each on 32 vCPUs (AMD EPYC).", "r²SCAN relaxation of a bicrystal and its third vector, in our DFT code, 2 runs (56 atoms): 21 to 76 s each on 16 vCPUs (AMD EPYC)."]}